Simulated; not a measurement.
{"formula": "Ba3CuAu3", "space_group": "Imm2", "property": "Mössbauer parameters", "of": {"nucleus": "197Au"}, "method": {"name": "r²SCAN", "program": "dft", "known_error": "Those of linear gold(I) were 11 to 38% too small, and those of square-planar gold(III) up to 1.9 mm/s off, most of all where the measured one is near zero."}, "notes": ["Spin–orbit coupling is left out, which can move the gradients at and beside Au. In our tests it moved some heavy elements' by next to nothing, and Bi's in Bi₂Se₃ by over half.", "The line was fitted to shifts from −1.47 to +2.45 mm/s, so one outside that range may be further off."], "structure": {"cell": {"a": 4.474, "b": 4.67, "c": 20.736}, "sites": [["Ba", "2a", 0, 0, 0], ["Ba", "2a", 0, 0, 0.3608], ["Ba", "2b", 0, 0.5, 0.1807], ["Cu", "2b", 0, 0.5, 0.6135], ["Au", "2a", 0, 0, 0.5493], ["Au", "2a", 0, 0, 0.827], ["Au", "2b", 0, 0.5, 0.7378]], "relaxed_in": "r²SCAN", "starting_structure": "a calculated one from the Alexandria database"}, "values": {"sites": {"Au1": {"isomer_shift_mm_per_s": null, "quadrupole_splitting_mm_per_s": 2.44, "Vzz_1e21_V_per_m2": 22.6, "asymmetry": 0.36, "Vzz_axis": "along a"}, "Au2": {"isomer_shift_mm_per_s": null, "quadrupole_splitting_mm_per_s": 2.2, "Vzz_1e21_V_per_m2": 19.6, "asymmetry": 0.59, "Vzz_axis": "along a"}, "Au3": {"isomer_shift_mm_per_s": null, "quadrupole_splitting_mm_per_s": 2.51, "Vzz_1e21_V_per_m2": 21.8, "asymmetry": 0.74, "Vzz_axis": "along a"}}}, "ground_state": {"method": "r²SCAN", "program": "dft", "energy_above_hull_meV_per_atom": 48, "magnetic_order": "none"}, "notes_on_the_results": {"notes": ["The parameters are for atoms at rest. Velocities are for the γ ray of 77.3 keV. The splitting has the sign of eQVzz, for the ground level's tabulated quadrupole moment Q of +547 mb (Stone, IAEA, INDC(NDS)-0833, 2021). A site's number counts its element's sites in the structure's order.", "At Au1 the isomer shift comes out as +6.48 mm/s.", "At Au2 the isomer shift comes out as +6.80 mm/s.", "At Au3 the isomer shift comes out as +6.53 mm/s.", "By Löwdin's projections in the DFT code, Au1's d orbitals hold 9.72 electrons, and dxy + dx²−y² − (dxz + dyz)/2 − dz² is 0.00, with z along the axis of Vzz; Au2's d orbitals hold 9.72 electrons, and dxy + dx²−y² − (dxz + dyz)/2 − dz² is 0.00, with z along the axis of Vzz; Au3's d orbitals hold 9.73 electrons, and dxy + dx²−y² − (dxz + dyz)/2 − dz² is 0.00, with z along the axis of Vzz. These counts move charge from anions to cations, so they compare only between sites with like neighbours, and to about 0.03 electron. A positive imbalance makes Vzz more positive, but uneven p orbitals, which aren't counted, often outweigh it.", "The isomer shift is against a source in Pt, from the density at the nucleus by a straight line that is fitted to the measured shifts of 12 sites. It misses those by nearly a fifth of their range, so the shift isn't given as a value."]}, "run_times": {"this_property": ["r²SCAN single point with electric field gradients (7 atoms, 1,944 k-points): 4.2 min on 4 vCPUs (Intel Xeon).", "r²SCAN single point with electric field gradients on a coarser k-mesh as a check (7 atoms, 945 k-points): 42 s on 4 vCPUs (Intel Xeon).", "r²SCAN single point (7 atoms, 432 k-points): 56 s on 4 vCPUs (AMD EPYC).", "Together these used 23 vCPU-minutes."]}}